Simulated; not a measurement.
{"series": "Responses to fields and strains: AlN with 12 Mg on cation sites and 6 X on cation sites, in a cell of 48 formula units, stress-free", "what_changes": "the element X", "about": "These values are gathered from the members' own records, and the series may have further members that aren't given here. A pair of members is compared in the methods that have both. The methods disagree on it if two put it in opposite orders, each by more than any stated margin, and it's otherwise too close to tell if one is within that margin. Signs are counted likewise. A percentage is null where the mean size is within the margin. Agreement between methods doesn't show that they're right.", "quantities": [{"quantity": "the wurtzite phase's static permittivity along c", "methods_and_checks": ["DFT, for one domain at 0 K, from structures that the learned potential PET-MAD proposed. Each functional has its own relaxations. Against measurements, the static permittivity of stress-free cells in r²SCAN+rVV10 had errors of −35 to +15% (9 values) in AlN and its alloys."], "members": [{"member": "Ta", "r²SCAN+rVV10": 11.2, "r²SCAN": 11.18, "PBEsol": 12.12, "LDA": 11.97, "HSE06": 11.16}, {"member": "V", "note": "Its own record lists a doubt. In r²SCAN+rVV10, r²SCAN, PBEsol and LDA the wurtzite phase's gap is under 0.6 eV, where a functional's error in the gap can weigh heavily on the responses.", "r²SCAN+rVV10": 12.76, "r²SCAN": 12.8, "PBEsol": 14.11, "LDA": 13.85, "HSE06": 12.38}], "agreement": {"margin": 0.05, "all methods": {"on_each_member's_sign": {"agree": 2, "disagree": 0}, "on_each_pair's_order": {"agree": 1, "disagree": 0}}, "r²SCAN against r²SCAN+rVV10": {"on_each_member's_sign": {"agree": 2, "disagree": 0}, "on_each_pair's_order": {"agree": 1, "disagree": 0}, "mean_difference": 0.01, "mean_absolute_difference_as_percent_of_the_mean_size": 0.3, "mean_absolute_difference_in_changes_between_members_as_percent_of_their_mean_size": 3.8}, "PBEsol against r²SCAN+rVV10": {"on_each_member's_sign": {"agree": 2, "disagree": 0}, "on_each_pair's_order": {"agree": 1, "disagree": 0}, "mean_difference": 1.13, "mean_absolute_difference_as_percent_of_the_mean_size": 9.5, "mean_absolute_difference_in_changes_between_members_as_percent_of_their_mean_size": 27.6}, "LDA against r²SCAN+rVV10": {"on_each_member's_sign": {"agree": 2, "disagree": 0}, "on_each_pair's_order": {"agree": 1, "disagree": 0}, "mean_difference": 0.93, "mean_absolute_difference_as_percent_of_the_mean_size": 7.8, "mean_absolute_difference_in_changes_between_members_as_percent_of_their_mean_size": 20.5}, "HSE06 against r²SCAN+rVV10": {"on_each_member's_sign": {"agree": 2, "disagree": 0}, "on_each_pair's_order": {"agree": 1, "disagree": 0}, "mean_difference": -0.21, "mean_absolute_difference_as_percent_of_the_mean_size": 1.8, "mean_absolute_difference_in_changes_between_members_as_percent_of_their_mean_size": 21.8}}}, {"quantity": "the wurtzite phase's e33, in C/m²", "methods_and_checks": ["DFT, for one domain at 0 K, from structures that the learned potential PET-MAD proposed. Each functional has its own relaxations. Against measurements, the constants e of stress-free cells in r²SCAN+rVV10 had errors of −13 to +24% (14 values) in AlN and its alloys."], "members": [{"member": "Ta", "r²SCAN+rVV10": 2.05, "r²SCAN": 1.95, "PBEsol": 2.15, "LDA": 2.31, "HSE06": 2.03}, {"member": "V", "note": "Its own record lists a doubt. In r²SCAN+rVV10, r²SCAN, PBEsol and LDA the wurtzite phase's gap is under 0.6 eV, where a functional's error in the gap can weigh heavily on the responses.", "r²SCAN+rVV10": 1.72, "r²SCAN": 1.64, "PBEsol": 1.84, "LDA": 1.97, "HSE06": 1.6}], "agreement": {"margin": 0.015, "all methods": {"on_each_member's_sign": {"agree": 2, "disagree": 0}, "on_each_pair's_order": {"agree": 1, "disagree": 0}}, "r²SCAN against r²SCAN+rVV10": {"on_each_member's_sign": {"agree": 2, "disagree": 0}, "on_each_pair's_order": {"agree": 1, "disagree": 0}, "mean_difference": -0.09, "mean_absolute_difference_as_percent_of_the_mean_size": 4.8, "mean_absolute_difference_in_changes_between_members_as_percent_of_their_mean_size": 6.1}, "PBEsol against r²SCAN+rVV10": {"on_each_member's_sign": {"agree": 2, "disagree": 0}, "on_each_pair's_order": {"agree": 1, "disagree": 0}, "mean_difference": 0.11, "mean_absolute_difference_as_percent_of_the_mean_size": 5.8, "mean_absolute_difference_in_changes_between_members_as_percent_of_their_mean_size": 6.1}, "LDA against r²SCAN+rVV10": {"on_each_member's_sign": {"agree": 2, "disagree": 0}, "on_each_pair's_order": {"agree": 1, "disagree": 0}, "mean_difference": 0.255, "mean_absolute_difference_as_percent_of_the_mean_size": 13.5, "mean_absolute_difference_in_changes_between_members_as_percent_of_their_mean_size": 3.0}, "HSE06 against r²SCAN+rVV10": {"on_each_member's_sign": {"agree": 2, "disagree": 0}, "on_each_pair's_order": {"agree": 1, "disagree": 0}, "mean_difference": -0.07, "mean_absolute_difference_as_percent_of_the_mean_size": 3.7, "mean_absolute_difference_in_changes_between_members_as_percent_of_their_mean_size": 30.3}}}, {"quantity": "the wurtzite phase's d33 with its plane clamped, in pm/V", "methods_and_checks": ["DFT, for one domain at 0 K, from structures that the learned potential PET-MAD proposed. Each functional has its own relaxations. Against measurements, the constants d of stress-free cells in r²SCAN+rVV10 had errors of −22 to +28% (9 values) in AlN and its alloys."], "members": [{"member": "Ta", "r²SCAN+rVV10": 8.82, "r²SCAN": 8.33, "PBEsol": 10.27, "LDA": 10.7, "HSE06": 8.84}, {"member": "V", "note": "Its own record lists a doubt. In r²SCAN+rVV10, r²SCAN, PBEsol and LDA the wurtzite phase's gap is under 0.6 eV, where a functional's error in the gap can weigh heavily on the responses.", "r²SCAN+rVV10": 6.88, "r²SCAN": 6.52, "PBEsol": 8.16, "LDA": 8.43, "HSE06": 6.39}], "agreement": {"margin": 0.05, "all methods": {"on_each_member's_sign": {"agree": 2, "disagree": 0}, "on_each_pair's_order": {"agree": 1, "disagree": 0}}, "r²SCAN against r²SCAN+rVV10": {"on_each_member's_sign": {"agree": 2, "disagree": 0}, "on_each_pair's_order": {"agree": 1, "disagree": 0}, "mean_difference": -0.425, "mean_absolute_difference_as_percent_of_the_mean_size": 5.4, "mean_absolute_difference_in_changes_between_members_as_percent_of_their_mean_size": 6.7}, "PBEsol against r²SCAN+rVV10": {"on_each_member's_sign": {"agree": 2, "disagree": 0}, "on_each_pair's_order": {"agree": 1, "disagree": 0}, "mean_difference": 1.36, "mean_absolute_difference_as_percent_of_the_mean_size": 17.4, "mean_absolute_difference_in_changes_between_members_as_percent_of_their_mean_size": 8.8}, "LDA against r²SCAN+rVV10": {"on_each_member's_sign": {"agree": 2, "disagree": 0}, "on_each_pair's_order": {"agree": 1, "disagree": 0}, "mean_difference": 1.71, "mean_absolute_difference_as_percent_of_the_mean_size": 21.8, "mean_absolute_difference_in_changes_between_members_as_percent_of_their_mean_size": 17.0}, "HSE06 against r²SCAN+rVV10": {"on_each_member's_sign": {"agree": 2, "disagree": 0}, "on_each_pair's_order": {"agree": 1, "disagree": 0}, "mean_difference": -0.235, "mean_absolute_difference_as_percent_of_the_mean_size": 3.2, "mean_absolute_difference_in_changes_between_members_as_percent_of_their_mean_size": 26.3}}}, {"quantity": "the wurtzite phase's thickness coupling kt², in %", "methods_and_checks": ["DFT, for one domain at 0 K, from structures that the learned potential PET-MAD proposed. Each functional has its own relaxations. Against measurements, the coupling of stress-free cells in r²SCAN+rVV10 had errors of −4 to +94% (7 values) in AlN and its alloys."], "members": [{"member": "Ta", "r²SCAN+rVV10": 15.4, "r²SCAN": 14.1, "PBEsol": 17.1, "LDA": 18.9, "HSE06": 15.4}, {"member": "V", "note": "Its own record lists a doubt. In r²SCAN+rVV10, r²SCAN, PBEsol and LDA the wurtzite phase's gap is under 0.6 eV, where a functional's error in the gap can weigh heavily on the responses.", "r²SCAN+rVV10": 9.5, "r²SCAN": 8.6, "PBEsol": 10.7, "LDA": 11.9, "HSE06": 8.5}], "agreement": {"margin": 0.15, "all methods": {"on_each_member's_sign": {"agree": 2, "disagree": 0}, "on_each_pair's_order": {"agree": 1, "disagree": 0}}, "r²SCAN against r²SCAN+rVV10": {"on_each_member's_sign": {"agree": 2, "disagree": 0}, "on_each_pair's_order": {"agree": 1, "disagree": 0}, "mean_difference": -1.1, "mean_absolute_difference_as_percent_of_the_mean_size": 8.8, "mean_absolute_difference_in_changes_between_members_as_percent_of_their_mean_size": 6.8}, "PBEsol against r²SCAN+rVV10": {"on_each_member's_sign": {"agree": 2, "disagree": 0}, "on_each_pair's_order": {"agree": 1, "disagree": 0}, "mean_difference": 1.45, "mean_absolute_difference_as_percent_of_the_mean_size": 11.6, "mean_absolute_difference_in_changes_between_members_as_percent_of_their_mean_size": 8.5}, "LDA against r²SCAN+rVV10": {"on_each_member's_sign": {"agree": 2, "disagree": 0}, "on_each_pair's_order": {"agree": 1, "disagree": 0}, "mean_difference": 2.95, "mean_absolute_difference_as_percent_of_the_mean_size": 23.7, "mean_absolute_difference_in_changes_between_members_as_percent_of_their_mean_size": 18.6}, "HSE06 against r²SCAN+rVV10": {"on_each_member's_sign": {"agree": 2, "disagree": 0}, "on_each_pair's_order": {"agree": 1, "disagree": 0}, "mean_difference": -0.5, "mean_absolute_difference_as_percent_of_the_mean_size": 4.0, "mean_absolute_difference_in_changes_between_members_as_percent_of_their_mean_size": 16.9}}}, {"quantity": "the wurtzite phase's C33, in GPa", "methods_and_checks": ["DFT, for one domain at 0 K, from structures that the learned potential PET-MAD proposed. Each functional has its own relaxations. Against measurements, the stiffness of stress-free cells in r²SCAN+rVV10 had errors of −16 to +14% (19 values) in AlN and its alloys."], "members": [{"member": "Ta", "r²SCAN+rVV10": 233.0, "r²SCAN": 235.0, "PBEsol": 210.0, "LDA": 216.0, "HSE06": 229.0}, {"member": "V", "note": "Its own record lists a doubt. In r²SCAN+rVV10, r²SCAN, PBEsol and LDA the wurtzite phase's gap is under 0.6 eV, where a functional's error in the gap can weigh heavily on the responses.", "r²SCAN+rVV10": 250.0, "r²SCAN": 251.0, "PBEsol": 225.0, "LDA": 233.0, "HSE06": 251.0}], "agreement": {"margin": 1.5, "all methods": {"on_each_member's_sign": {"agree": 2, "disagree": 0}, "on_each_pair's_order": {"agree": 1, "disagree": 0}}, "r²SCAN against r²SCAN+rVV10": {"on_each_member's_sign": {"agree": 2, "disagree": 0}, "on_each_pair's_order": {"agree": 1, "disagree": 0}, "mean_difference": 1.5, "mean_absolute_difference_as_percent_of_the_mean_size": 0.6, "mean_absolute_difference_in_changes_between_members_as_percent_of_their_mean_size": 5.9}, "PBEsol against r²SCAN+rVV10": {"on_each_member's_sign": {"agree": 2, "disagree": 0}, "on_each_pair's_order": {"agree": 1, "disagree": 0}, "mean_difference": -24.0, "mean_absolute_difference_as_percent_of_the_mean_size": 9.9, "mean_absolute_difference_in_changes_between_members_as_percent_of_their_mean_size": 11.8}, "LDA against r²SCAN+rVV10": {"on_each_member's_sign": {"agree": 2, "disagree": 0}, "on_each_pair's_order": {"agree": 1, "disagree": 0}, "mean_difference": -17.0, "mean_absolute_difference_as_percent_of_the_mean_size": 7.0, "mean_absolute_difference_in_changes_between_members_as_percent_of_their_mean_size": 0.0}, "HSE06 against r²SCAN+rVV10": {"on_each_member's_sign": {"agree": 2, "disagree": 0}, "on_each_pair's_order": {"agree": 1, "disagree": 0}, "mean_difference": -1.5, "mean_absolute_difference_as_percent_of_the_mean_size": 1.0, "mean_absolute_difference_in_changes_between_members_as_percent_of_their_mean_size": 29.4}}}]}